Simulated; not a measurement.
{"formula": "Sc6ZnP2Se3", "space_group": "C2/m", "property": "plasma frequency and Fermi velocity", "method": {"name": "r²SCAN", "program": "The DFT code and BoltzTraP2 26.3.1", "known_error": "In our tests on 28 metals, its plasma frequencies missed the measured ones by 13% in the median and were mostly too high, most of all in the magnets Fe and FeSn, at 1.7 and 2.6 times the measured."}, "notes": ["BoltzTraP2 interpolated the bands from 614 irreducible k-points. The sums over the Fermi surface are at 300 K, without spin–orbit coupling. The plasma frequency is Drude's, unscreened. All electrons are taken to have one mean free path λ, which isn't calculated. Correlations that make electrons heavier are left out."], "structure": {"cell": {"a": 16.785, "b": 3.775, "c": 7.763, "beta": 104.34}, "sites": [["Sc", "4i", 0.1648, 0, 0.0948], ["Sc", "4i", 0.1731, 0, 0.5702], ["Sc", "4i", 0.4967, 0, 0.7487], ["Zn", "2a", 0, 0, 0], ["P", "4i", 0.3337, 0, 0.6665], ["Se", "2c", 0, 0, 0.5], ["Se", "4i", 0.3321, 0, 0.1693]], "relaxed_in": "r²SCAN", "starting_structure": "a calculated one from the Alexandria database"}, "values": {"plasma_frequency_eV": 2.37, "rms_fermi_velocity_1e5_m_per_s": 3.55, "resistivity_times_mean_free_path_1e-16_ohm_m2": 33.2, "lowest_plasma_frequency_eV": 2.0, "highest_plasma_frequency_eV": 2.61, "resistivity_times_mean_free_path_along_best_axis_1e-16_ohm_m2": 27.2, "resistivity_times_mean_free_path_along_worst_axis_1e-16_ohm_m2": 47.2}, "ground_state": {"method": "r²SCAN", "program": "dft", "energy_above_hull_meV_per_atom": 68, "magnetic_order": "none"}, "notes_on_the_results": {"notes": ["The plasma frequency is 2.61 eV along b, 2.46 at 19° from the normal to the ab plane and 2.00 at 19° from a, with a root mean square of 2.37. On their own k-mesh, these sums have 0.34 states per eV and atom at the Fermi level.", "The resistivity times λ is 27.2 × 10⁻¹⁶ Ω m² along b, 30.8 at 13° from the normal to the ab plane and 47.2 at 13° from a, with a harmonic mean of 33.2."]}, "run_times": {"this_property": ["r²SCAN single point with band energies, 5 runs (12 atoms, 192 k-points): from 14 s (bands at 86 k-points) to 26 s (bands at 614 k-points) on 16 vCPUs (AMD EPYC), summing to 98 s.", "BoltzTraP2, band interpolation and Boltzmann transport, 3 runs (12 atoms, 5 bands): from 3 s (86 irreducible k-points) to 4 s (614 irreducible k-points) on 4 vCPUs (AMD EPYC), summing to 11 s.", "Together these used 27 vCPU-minutes."]}}